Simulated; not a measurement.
{"formula": "In2CrF5", "space_group": "C2/m", "property": "magnetic ground state among collinear orders", "method": {"name": "r²SCAN+U+rVV10 (U = 1 eV on Cr)", "program": "dft", "known_error": "On oxides and halides with a U in our tests, it told rightly whether a magnet has a net moment or is an antiferromagnet in 158 of 184, missed measured ordered moments by 0.3 μB on average, and gave an order to 10 of 11 that really have none. Its competing phases and elements may have used any of our builds. Put on one zero, their energies agreed within 0.13 meV per atom in nine of ten, but about one magnetic run in fifty ended in another state."}, "notes": ["The moments are spins alone, and a site's is that within a sphere whose radius is about 0.4 of its atom's shortest bond.", "In our tests on five chlorides and bromides, the gap in r²SCAN with a U was up to 1.5 eV too narrow. We have tested no fluoride, whose gap may be several eV too narrow."], "caution": "Some of these results are doubtful; see the notes after them.", "values": {"magnetic_order": "antiferromagnetic", "kind_of_order_is_decided_in_this_method": true, "net_moment_μB_per_formula_unit": 0.0, "site_moments_μB": {"Cr": [2.4, -2.4]}, "list_of_orders_from_another_structure_or_filling": [{"order": "the ground state's order (spins opposed in all of the Cr–Cr pairs at 3.86 Å, half at 6.46 Å and all at 6.54 Å)", "energy_meV_per_magnetic_atom": -17.0}, {"order": "spins opposed in all of the Cr–Cr pairs at 3.86 Å, half at 6.46 Å and none at 6.54 Å", "energy_meV_per_magnetic_atom": -16.8}, {"order": "parallel spins", "energy_meV_per_magnetic_atom": 0}, {"order": "spins opposed in none of the Cr–Cr pairs at 3.86 Å, half at 6.46 Å and all at 6.54 Å", "energy_meV_per_magnetic_atom": 0.1}]}, "structure": {"cell": {"a": 10.682, "b": 6.545, "c": 3.861, "beta": 100.71}, "sites": [["In", "4i", 0.3352, 0, 0.3159], ["Cr", "2a", 0, 0, 0], ["F", "2c", 0, 0, 0.5], ["F", "8j", 0.1317, 0.2001, 0.071]], "relaxed_in": "r²SCAN+U+rVV10 (U = 1 eV on Cr)", "starting_structure": "a calculated one from the Alexandria database"}, "ground_state": {"method": "r²SCAN+U+rVV10", "program": "dft", "energy_above_hull_meV_per_atom": 48}, "notes_on_the_results": {"notes": ["By their coarse meshes of k-points, the list's energies can be several meV off.", "The runs in the list of orders had another structure, spin state or filling of the orbitals than the ground state, so their energies don't measure the coupling of its spins.", "Another structure of this formula, one built by analogy with a form of In₂VF₅, in space group P-1, lies 34 meV per atom below the crystal.", "Spins are opposed in all of the Cr–Cr pairs at 3.86 Å. The spins form alternating (−1 1 1) layers, 3.3 Å apart. The pairs that F bridges at over 140° are Cr–F–Cr at 3.86 Å (180°), all opposed.", "This is the lowest state found from ten collinear starts. The list's distances and energies, per Cr, are from rougher runs with fewer k-points, on the structure to which parallel spins first relaxed. With the two compared states relaxed and with the full k-points, this state lies 16.5 meV per Cr below parallel spins. The list leaves out further states, from +0.4 up.", "Parallel spins gain 26 meV per Cr by a distortion that changes the crystal's symmetry, to which an opposed order led, and the comparison allows for that."]}}